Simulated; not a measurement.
{"material": "amorphous In₅₀Hf₂₄Zn₁₄Sn₁₂ oxide", "family": "amorphous oxide semiconductors", "design": {"base": "In", "second": "Hf", "second_percent": 24, "third": "Sn", "third_percent": 12, "fourth": "Zn", "fourth_percent": 14}, "nominal_atomic_percent": {"Hf": 9.2, "In": 19.16, "O": 61.69, "Sn": 4.6, "Zn": 5.36}, "method": "One cell of this glass, which learned potentials quenched from the melt and DFT then relaxed. One cell's values scatter about the glass's. Springs kept the hot anions from pairing. So fast a quench leaves more disorder than a real glass has, and the composition may really crystallise or unmix. VASP then calculated the cells in r²SCAN+rVV10 at one k-point, without spin. A cell counts as relaxed if no force is over 0.15 eV/Å. A learned potential proposes how the ions follow a strain or a field, and directions in which it slides are pinned. That can leave one cell's modulus a fifth too high. The moduli are Voigt's averages, an upper bound. Neighbours are counted within 1.32 times the cation's usual distance to its three nearest anions, and their means are over the cations. The mean bond length averages each kind of bond's median. The formation energy is from the elements' crystals and molecules, whose runs had their own cutoff and k-meshes, with no correction. The electrons' responses are plain r²SCAN's. The spectrum is of independent electrons on a finer mesh, with the empty bands raised by HSE06's shift. Tauc's line is fitted where α is 30,000 to 200,000 per cm, and no gap is given where it ends well below the cells' lowest transitions. The index is at 633 nm, from ε∞ in a finite field, with that spectrum's dispersion.", "check_against_measurements": {"summary": "Against measurements on dense films and bulk glasses of oxides and oxynitrides, this method's mean error, and its root-mean-square error in a change, were: density 1% low and 5% (45 cases); Young's modulus 18% low and 21% (29 cases); index 1% high and 3% (34 cases); dielectric constant κ 3% low and 37% (76 cases); Tauc gap 13% low and 23% (31 cases, and 1 with no value). Over amorphous materials of all sorts, they were 1% high and 2% for 50 bond lengths, and 1% high and 13% for 53 coordination numbers. No formation energy or thermal conductivity was compared.", "properties": {"density": {"bar": "met", "least_change_taken_as_resolved": "12%"}, "Young's modulus": {"bar": "missed, with an error in a change of 21% (23% among films), against a bar of 11% and 64% for predicting no change", "least_change_taken_as_resolved": "26%"}, "refractive index": {"bar": "missed, with an error in a change of 4.1% among films, against a bar of 3.5% and 19% for predicting no change", "least_change_taken_as_resolved": "7%"}, "dielectric constant κ": {"bar": "missed, with an error in a change of 37% (45% among films), against a bar of 15% and 90% for predicting no change", "least_change_taken_as_resolved": "57%"}, "mean bond length": {"bar": "missed, with an error in a change of 2.7% among films, against a bar of 2% and 22% for predicting no change", "least_change_taken_as_resolved": "4%"}, "mean coordination number": {"bar": "missed, with an error in a change of 13% (15% among films), against a bar of 10% and 69% for predicting no change", "least_change_taken_as_resolved": "17%"}}}, "atoms_in_the_cell": {"Hf": 9, "In": 20, "O": 63, "Sn": 5, "Zn": 5}, "density_g_per_cm3": 7.336, "youngs_modulus_gpa": 104.426, "mean_coordination": 5.641, "mean_bond_length_angstrom": 2.12, "formation_energy_ev_per_atom": -2.258, "bulk_modulus_gpa": 118.497, "shear_modulus_gpa": 38.587, "failures": [], "structure_from_the_learned_potential": {"cubic_cell_side_angstrom": 11.003, "positions_angstrom": {"Hf": [[10.619, 1.985, 3.607], [0.118, 4.453, 1.398], [0.072, 7.255, 5.028], [7.959, 7.828, 5.132], [10.026, 9.982, 3.115], [2.344, 4.376, 9.706], [9.03, 4.038, 9.946], [5.541, 8.675, 8.095], [3.747, 6.988, 5.136]], "In": [[7.988, 9.248, 10.728], [10.957, 10.094, 8.914], [4.826, 10.797, 5.272], [2.956, 6.553, 1.417], [9.042, 4.567, 5.021], [7.727, 3.603, 2.027], [6.906, 2.231, 5.279], [5.107, 2.957, 10.744], [5.888, 5.445, 7.168], [7.417, 0.769, 8.797], [9.23, 0.219, 6.25], [8.59, 7.193, 8.009], [8.413, 6.976, 1.998], [1.942, 1.161, 0.668], [7.074, 0.358, 1.905], [4.154, 9.506, 0.132], [1.508, 4.791, 6.786], [2.209, 10.061, 3.092], [10.94, 6.833, 10.124], [5.212, 8.273, 2.588]], "O": [[2.732, 10.964, 4.854], [1.712, 9.909, 7.528], [9.185, 2.371, 5.158], [6.156, 2.25, 1.428], [4.77, 1.927, 5.531], [4.103, 6.461, 3.139], [0.236, 3.813, 10.465], [7.103, 8.398, 6.838], [9.668, 5.625, 8.896], [9.875, 3.905, 3.089], [9.871, 5.932, 0.84], [9.498, 8.338, 9.539], [9.035, 10.507, 8.23], [1.847, 7.463, 5.984], [8.009, 5.939, 6.304], [2.962, 8.687, 1.755], [2.884, 5.018, 5.275], [4.171, 7.328, 7.104], [0.52, 8.694, 3.622], [5.505, 1.74, 9.091], [0.211, 0.781, 10.352], [4.363, 8.866, 4.43], [2.95, 2.78, 10.761], [3.868, 8.513, 9.294], [8.962, 2.437, 8.893], [7.006, 7.782, 3.407], [5.933, 9.767, 1.29], [6.727, 5.421, 1.832], [1.3, 3.437, 8.236], [4.687, 10.228, 7.227], [1.112, 8.464, 9.63], [2.895, 1.472, 7.462], [9.35, 6.712, 3.93], [10.855, 0.271, 4.807], [7.529, 7.3, 0.149], [9.857, 7.955, 6.353], [10.949, 5.289, 5.568], [6.391, 6.671, 8.8], [1.12, 2.772, 2.246], [6.116, 0.671, 3.756], [4.795, 7.398, 0.635], [8.716, 9.688, 4.642], [4.335, 4.94, 10.784], [6.39, 3.479, 7.006], [3.402, 0.523, 2.074], [7.059, 4.266, 10.356], [5.519, 6.068, 5.247], [0.526, 0.199, 2.272], [8.055, 0.355, 10.971], [7.161, 3.896, 4.028], [3.92, 4.288, 8.123], [3.069, 10.995, 10.336], [9.287, 3.1, 0.779], [9.079, 0.901, 2.583], [1.723, 6.102, 8.46], [1.569, 5.76, 0.146], [0.006, 0.936, 7.368], [9.081, 9.067, 1.643], [7.221, 0.687, 6.624], [1.474, 5.398, 2.727], [1.248, 2.591, 4.912], [4.15, 3.586, 3.045], [6.435, 9.813, 9.441]], "Sn": [[6.057, 6.027, 10.824], [4.608, 2.543, 7.426], [2.333, 3.859, 3.717], [1.523, 0.786, 6.138], [2.349, 7.989, 8.035]], "Zn": [[5.531, 5.033, 3.512], [9.719, 1.164, 0.5], [10.995, 2.179, 8.87], [3.274, 10.876, 8.487], [4.634, 1.747, 2.861]]}}, "structure_relaxed_by_dft": {"cubic_cell_side_angstrom": 10.969, "positions_angstrom": {"Hf": [[10.607, 1.96, 3.614], [0.126, 4.428, 1.421], [0.062, 7.218, 5.028], [7.81, 7.666, 5.104], [9.968, 9.934, 3.123], [2.275, 4.339, 9.686], [8.994, 4.03, 9.922], [5.537, 8.647, 8.065], [3.773, 7.012, 5.108]], "In": [[7.96, 9.242, 10.679], [10.915, 10.056, 8.907], [4.803, 10.795, 5.247], [2.955, 6.527, 1.414], [9.083, 4.526, 5.045], [7.715, 3.589, 2.053], [6.888, 2.236, 5.269], [5.09, 2.962, 10.717], [5.898, 5.493, 7.09], [7.373, 0.789, 8.779], [9.138, 0.078, 6.236], [8.592, 7.193, 8.005], [8.409, 6.959, 1.964], [1.922, 1.163, 0.674], [7.049, 0.361, 1.9], [4.139, 9.482, 0.11], [1.637, 4.735, 6.758], [2.195, 10.021, 3.088], [10.926, 6.821, 10.107], [5.199, 8.27, 2.558]], "O": [[2.705, 10.923, 4.849], [1.692, 9.859, 7.488], [9.158, 2.351, 5.151], [6.148, 2.251, 1.422], [4.723, 1.958, 5.489], [4.112, 6.442, 3.138], [0.245, 3.777, 10.454], [7.11, 8.389, 6.829], [9.643, 5.614, 8.898], [9.863, 3.875, 3.094], [9.846, 5.902, 0.837], [9.502, 8.324, 9.538], [8.956, 10.442, 8.247], [1.884, 7.448, 5.932], [8.031, 5.867, 6.338], [2.945, 8.657, 1.747], [3.023, 4.997, 5.245], [4.195, 7.235, 7.086], [0.497, 8.643, 3.606], [5.454, 1.755, 9.046], [0.198, 0.763, 10.33], [4.336, 8.871, 4.397], [2.944, 2.771, 10.745], [3.856, 8.464, 9.253], [8.898, 2.434, 8.853], [7.02, 7.823, 3.3], [5.907, 9.761, 1.266], [6.722, 5.406, 1.805], [1.213, 3.421, 8.206], [4.64, 10.169, 7.179], [1.142, 8.45, 9.631], [2.858, 1.469, 7.433], [9.292, 6.633, 3.951], [10.784, 0.241, 4.807], [7.518, 7.284, 0.115], [9.827, 7.921, 6.361], [0.042, 5.254, 5.556], [6.38, 6.672, 8.764], [1.143, 2.757, 2.243], [6.117, 0.683, 3.756], [4.78, 7.38, 0.622], [8.654, 9.575, 4.631], [4.303, 4.94, 10.716], [6.313, 3.515, 6.964], [3.386, 0.524, 2.075], [7.02, 4.254, 10.299], [5.731, 6.335, 5.174], [0.514, 0.212, 2.301], [8.014, 0.382, 10.933], [7.138, 3.915, 4.042], [3.768, 4.274, 8.049], [3.031, 10.962, 10.302], [9.262, 3.099, 0.785], [9.049, 0.893, 2.583], [1.687, 6.085, 8.438], [1.554, 5.725, 0.17], [10.921, 0.868, 7.355], [9.07, 9.048, 1.607], [7.155, 0.68, 6.609], [1.479, 5.386, 2.751], [1.27, 2.576, 4.911], [4.166, 3.601, 2.985], [6.357, 9.808, 9.435]], "Sn": [[6.034, 6.019, 10.766], [4.552, 2.562, 7.39], [2.365, 3.841, 3.707], [1.484, 0.747, 6.14], [2.34, 7.954, 8.013]], "Zn": [[5.555, 5.066, 3.485], [9.689, 1.157, 0.526], [10.911, 2.143, 8.824], [3.273, 10.854, 8.462], [4.627, 1.752, 2.84]]}}, "run_times": ["melt and quench on the learned potential PET-MAD-S 1.6 (with VASP's single points, to correct its pressure), 6 runs (96 to 104 atoms): 2,603 to 10,475 s each on 16 vCPUs (AMD EPYC).", "r²SCAN+rVV10 relaxation in VASP, 6 runs (96 to 104 atoms): 596 to 3,904 s each on 16 vCPUs (AMD EPYC, Intel Xeon).", "r²SCAN response to a field in VASP, 4 runs (96 to 102 atoms): 1,552 to 3,111 s each on 16 vCPUs (AMD EPYC).", "r²SCAN+rVV10 force constants in VASP, 4 runs (96 to 102 atoms): 1,396 to 2,438 s each on 16 vCPUs (AMD EPYC, Intel Xeon).", "r²SCAN+rVV10 elastic constants in VASP, 6 runs (96 to 104 atoms): 2,450 to 8,463 s each on 16 vCPUs (AMD EPYC, Intel Xeon).", "HSE06 levels in VASP, 4 runs (96 to 102 atoms): 195 to 417 s each on 16 vCPUs (AMD EPYC, Intel Xeon).", "r²SCAN optical spectrum in VASP, 4 runs (96 to 102 atoms): 1,123 to 2,234 s each on 16 vCPUs (AMD EPYC, Intel Xeon)."]}